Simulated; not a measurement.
{"formula": "ZnSeO3", "space_group": "Pnma", "property": "relaxed structure and formation energy", "method": {"name": "r²SCAN", "program": "dft", "known_error": "On oxides and halides in our tests, it missed measured formation enthalpies by 0.07 eV per atom and volumes by 1% on average. Its competing phases and elements may have used one too. Put on one zero, their energies agreed within 0.13 meV per atom in nine of ten, but about one magnetic run in fifty ended in another state."}, "notes": ["A learned potential took the relaxation's first steps, and DFT finished it. No distortion of lower symmetry was looked for, except any that an order of spins or orbitals brings, so the crystal may be unstable against one.", "The hull is built from a list of measured and predicted phases of these elements, in the same method. Most of those were relaxed by a learned potential and then loosely by DFT, which in a few left the potential's cell as it was.", "A label such as O1 counts that element's sites, in the structure's order.", "The formation energy is relative to hcp Zn, trigonal Se and O₂ molecules.", "A real form can lie above another if it is made at high pressure or temperature. DFT can also misrank two forms, as r²SCAN puts rutile above anatase, and hcp Co above bcc.", "The gap in r²SCAN is typically 20 to 30% too narrow, by our tests."], "structure": {"cell": {"a": 5.929, "b": 7.661, "c": 5.046}, "sites": [["Zn", "4a", 0, 0, 0], ["Se", "4c", 0.0271, 0.25, 0.484], ["O", "4c", 0.0743, 0.25, 0.8203], ["O", "8d", 0.1878, 0.0777, 0.3679]], "relaxed_in": "r²SCAN", "before_relaxation": {"source": "a calculated one from the Materials Project", "space_group": "Pnma", "cell": {"a": 6.004, "b": 7.81, "c": 5.136}, "sites": [["Zn", "4a", 0, 0, 0], ["Se", "4c", 0.0284, 0.25, 0.4847], ["O", "4c", 0.0783, 0.25, 0.8199], ["O", "8d", 0.1889, 0.0781, 0.3664]]}}, "values": {"formation_energy_eV_per_atom": -1.149, "energy_above_hull_meV_per_atom": 44, "cohesive_energy_eV_per_atom": 3.65, "band_gap_eV": 4.19, "gap_is_direct": false, "least_direct_gap_eV": 4.39, "density_g_per_cm3": 5.57, "volume_Å3_per_atom": 11.46, "magnetic_order": "none", "dimensions_of_bonding": 3, "is_polar": false, "nearest_neighbours_Å": {"Se–O": 1.72, "Zn–O": 2.06}, "neighbours": {"Zn": "6 O (2 at 2.06, 2 at 2.16 and 2 at 2.25 Å) [ZnO₆ octahedron, angles 84 to 96°]", "Se": "3 O (1 at 1.72 and 2 at 1.73 Å) [SeO₃ trigonal pyramid]", "O1": "1 Se at 1.72 Å and 2 Zn at 2.16 Å", "O2": "1 Se at 1.73 Å and 2 Zn at 2.06 and 2.25 Å"}, "shortest_distances_of_other_pairs_Å": {"Zn–Zn": 3.83}, "lowest_mixture_of_other_formulas": [{"formula": "Zn2Se3O8", "space_group": "C2/c", "share_of_atoms": 0.867, "formation_energy_eV_per_atom": -1.068, "structure_is_by_analogy": true}, {"formula": "ZnO", "space_group": "P6_3mc", "share_of_atoms": 0.133, "formation_energy_eV_per_atom": -1.636, "structure_is_from": "the Materials Project"}], "energy_above_that_mixture_meV_per_atom": -5}, "measured": ["Measured on ZnSeO3 (α): density 3.94 g/cm³.", "Measured on ZnSeO3 (β): density 4.71 g/cm³.", "Measured on ZnSeO3 (phase not stated): formation enthalpy -155.9 kcal/mol (298 K).", "Measured on ZnSeO3 (Pbca): volume 13.40 Å³/atom (diffraction)."], "notes_on_the_results": {"notes": ["Through its 6 O, Zn shares corners with 6 Zn (Zn–O–Zn 124 to 130°) and 6 Se. Through its 3 O, Se shares corners with 6 Zn.", "The crystal lies 44 meV per atom above another structure of this formula, a measured one (COD 9017370) in space group Pbca. That structure has a formation energy of −1.193 eV per atom and 13.5 Å³ per atom, and is listed with 40 atoms in its primitive cell. On its own mesh of k-points, that structure's gap is 4.7 eV in r²SCAN.", "The relaxed crystal is itself among the listed phases, one from the Materials Project, and the Materials Project or the COD lists a sample in its space group.", "No moments survive from a start with parallel spins.", "The band gap is indirect, from the zone-boundary point k = (0, 0.5, 0) to a point near k = (0.24, 0, 0). The least direct gap lies at a point near k = (0.2, 0, 0). Here k is in the reciprocal axes of the conventional cell."]}, "run_times": {"relaxation_and_ground_state": ["r²SCAN single point, 2 runs (20 atoms): 13 s (54 k-points, spin-polarised) and 15 s (180 k-points) on 4 vCPUs (AMD EPYC).", "r²SCAN relaxation (20 atoms, 54 k-points, 7 steps): 7 s on 16 vCPUs (AMD EPYC).", "r²SCAN single point with band energies (20 atoms, 54 k-points, bands at 73 k-points): 8 s on 16 vCPUs (AMD EPYC).", "r²SCAN single point with band energies (20 atoms, 54 k-points, bands at 16 k-points): 10 s on 4 vCPUs (AMD EPYC).", "Together these used 6.5 vCPU-minutes."]}}